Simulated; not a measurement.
{"formula": "K2UO2F4", "space_group": "C2/m", "property": "relaxed structure and formation energy", "method": {"name": "r²SCAN", "program": "dft", "known_error": "On compounds of Pa to Cm in our tests, with or without rVV10, it missed over 50 measured formation enthalpies by 0.07 to 0.08 eV per atom and 147 volumes by 2.2% on average. Its competing phases and elements may have used any of our builds. Put on one zero, their energies agreed within 0.13 meV per atom in nine of ten, but about one magnetic run in fifty ended in another state."}, "notes": ["A learned potential took the relaxation's first steps, and DFT finished it. No distortion of lower symmetry was looked for, except any that an order of spins or orbitals brings, so the crystal may be unstable against one.", "The values with spin–orbit coupling rest on a further run, with no atom moved. All the others leave it out. With Pa to Cm we haven't tested the coupling's effect on the formation energy against measurement, and it can differ much between functionals and between programs.", "The hull is built from a list of measured and predicted phases of these elements, in the same method. Most of those were relaxed by a learned potential and then loosely by DFT, which in a few left the potential's cell as it was.", "In our tests the cohesive energies of Th to Cm missed by up to 1 eV per atom.", "The formation energy is relative to bcc K, α-U, O₂ molecules and F₂ molecules.", "Our list of phases has no other structure of this formula, so none was compared.", "Uranium has no stable isotope, so this crystal is radioactive.", "Where empty 5f levels set the gap, that in r²SCAN can be far narrower than a hybrid functional's, and we haven't tested it against measurement.", "With spin–orbit coupling a gap in r²SCAN is usually too narrow, so it needn't be nearer the real one than the gap without."], "values": {"formation_energy_eV_per_atom": -3.327, "energy_above_hull_meV_per_atom": 28, "cohesive_energy_eV_per_atom": 5.15, "band_gap_eV": 2.96, "gap_is_direct": true, "least_direct_gap_eV": 2.96, "density_g_per_cm3": 4.74, "volume_Å3_per_atom": 16.52, "magnetic_order": "none", "formation_energy_with_spin_orbit_eV_per_atom": -3.343, "band_gap_with_spin_orbit_eV": 2.66, "least_direct_gap_with_spin_orbit_eV": 2.69, "dimensions_of_bonding": 3, "is_polar": false, "nearest_neighbours_Å": {"U–O": 1.81, "U–F": 2.2, "K–F": 2.74}, "neighbours": {"K": "8 F at 2.74 to 3.14 Å and 3 O (1 at 2.78 and 2 at 3.18 Å) [1 more O at 3.62 Å]", "U": "2 O at 1.81 Å (180° apart) and 4 F at 2.20 Å [UO₂F₄ octahedron, uneven bonds, angles 81 to 99°]", "O": "1 U at 1.81 Å and 3 K (1 at 2.78 and 2 at 3.18 Å)", "F": "1 U at 2.20 Å and 4 K at 2.74 to 3.14 Å"}, "shortest_distances_of_other_pairs_Å": {"K–K": 3.81, "K–U": 3.82}, "lowest_mixture_of_other_formulas": [{"formula": "K5U2O4F9", "space_group": "C2/c", "share_of_atoms": 0.889, "formation_energy_eV_per_atom": -3.341, "structure_is_from": "the Materials Project"}, {"formula": "UO2F2", "space_group": "R-3m", "share_of_atoms": 0.111, "formation_energy_eV_per_atom": -3.473, "structure_is_from": "the Materials Project"}], "energy_above_that_mixture_meV_per_atom": 28}, "structure": {"cell": {"a": 10.394, "b": 6.313, "c": 4.538, "beta": 92.82}, "sites": [["K", "4i", 0.3392, 0, 0.6831], ["U", "2a", 0, 0, 0], ["O", "4i", 0.1258, 0, 0.2905], ["F", "8j", 0.1032, 0.2649, 0.8006]], "relaxed_in": "r²SCAN", "before_relaxation": {"source": "a calculated one from the Alexandria database", "space_group": "C2/m", "cell": {"a": 10.653, "b": 6.368, "c": 4.715, "beta": 93.86}, "sites": [["K", "4i", 0.3383, 0, 0.6744], ["U", "2a", 0, 0, 0], ["O", "4i", 0.1293, 0, 0.2802], ["F", "8j", 0.0982, 0.2602, 0.7987]]}}, "notes_on_the_results": {"notes": ["No moments survive from a start with parallel spins.", "The band gap is direct, at the zone-boundary point k = (0.5, 0.5, −0.5). The conduction bands are as low at the zone-boundary point k = (1, 0, −0.5), to within 0.01 eV. Here k is in the reciprocal axes of the conventional cell."]}, "run_times": {"relaxation_and_ground_state": ["The learned potential PET-OMat, first guess at the structure, which DFT may not use (9 atoms): 8 s on 4 vCPUs (AMD EPYC).", "r²SCAN single point, 3 runs (9 atoms): from 10 s (50 k-points) to 24 s (252 k-points) on 4 vCPUs (Intel Xeon), summing to 58 s.", "r²SCAN relaxation (9 atoms, 60 k-points, 13 steps): 1.7 min on 4 vCPUs (Intel Xeon).", "r²SCAN single point with band energies, 2 runs (9 atoms, 60 k-points): 19 s (bands at 57 k-points) and 26 s (bands at 126 k-points) on 4 vCPUs (Intel Xeon).", "r²SCAN+SOC single point with band energies, 2 runs (9 atoms, 50 k-points): 7 s (bands at 12 k-points) and 9 s (with a search for the band edges over many further k-points) on 16 vCPUs (Intel Xeon).", "Together these used 18 vCPU-minutes."]}}